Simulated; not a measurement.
{"formula": "Li5WBr8", "space_group": "Cmmm", "property": "altermagnetism and spin splitting", "method": {"name": "r²SCAN+U (U = 3 eV on W)", "program": "dft", "known_error": "Its classing of a given order agreed with a second analysis for all 137 antiferromagnets in our tests, so it is as sure as the calculated order and structure."}, "notes": ["In the calculated order, spins are opposed in half of the W–W pairs at 6.72 Å and in all at 7.79 Å. The real crystal's pattern can be another.", "The values leave out spin–orbit coupling.", "The remaining notes are on the crystal's structure and ground state.", "The gap in r²SCAN+U may be too narrow, but a U on Mo or W can also open a gap in a crystal that is really a metal.", "The magnetic orders were compared without spin–orbit coupling, which is strong on W, and can change which is lowest.", "r²SCAN+U can choose the wrong magnetic order, or give one to a crystal that really has none."], "structure": {"cell": {"a": 7.791, "b": 10.944, "c": 7.785}, "sites": [["Li", "2a", 0, 0, 0], ["Li", "8m", 0.25, 0.25, 0.2309], ["W", "2d", 0, 0, 0.5], ["Br", "4i", 0, 0.2484, 0], ["Br", "4j", 0, 0.2403, 0.5], ["Br", "8o", 0.2378, 0, 0.2607]], "relaxed_in": "r²SCAN+U (U = 3 eV on W)", "starting_structure": "a guess, made by putting other elements into a structure that a learned potential had relaxed, and scaling its cell"}, "values": {"is_altermagnet": false, "largest_spin_moment_within_a_sphere_μB": 2.11}, "ground_state": {"method": "r²SCAN+U", "program": "dft", "energy_above_hull_meV_per_atom": 0, "magnetic_order": "antiferromagnetic"}, "notes_on_the_results": {"notes": ["It isn't an altermagnet, since a translation takes one spin's atoms to the other's, which makes the two spins' bands the same at every k-point. None of the orders that were searched is one."]}}